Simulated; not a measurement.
{"property": "core-level binding energies and their shifts (XPS)", "surface": "bare Ru(0001)", "species": "HCOOH (formic acid), adsorbed whole. 1 of its O is bonded to 1 Ru of the surface.", "structure_from": "r²SCAN+rVV10 in our DFT code relaxed it, after a search with a learned potential. It's the lowest structure found in which the adsorbate stays whole, but the search also met a lower product of a reaction. In that functional it lies at -1.01 eV from the clean slab and the free adsorbate.", "series": ["Core levels after adsorption of the carboxylic acids, RCOOH, on bare Ru(0001), changing the group R", "Core levels after adsorption of HCOOH on the close-packed faces of bare metals, changing the metal", "Core levels after adsorption of HCOOH on the metals, nitrides and oxides that meet in selective deposition, changing the surface", "Core levels after adsorption of HCOOH on Ru(0001), changing how the surface is ended"], "slab": "The slab was cut from the bulk crystal, with 4 atomic layers. The lowest 2 are held at the bulk's places. Here its cell has 64 Ru, 2 O, C and 2 H in all, on 1.01 nm², which makes 0.99 of the added species per nm².", "definition": "A binding energy is the energy that takes one electron out of that atom's core shell, with the other electrons relaxed and the nuclei held, as in the main line of an X-ray photoelectron spectrum (XPS). It counts from the Fermi level. For a shift from a gas, the clean face's work function is added. A shift is this line less the other, so that a positive one is a higher binding energy. Its initial-state part is the change in the depth of the shell's Kohn–Sham level without a hole, and its final-state part is the rest, which is negative where the hole is better screened. Satellites, multiplets and vibrations are left out.", "method": "Plane-wave PAW DFT in VASP 6.6.1, in r²SCAN, RPBE and PBEsol, all on that one structure, with a cutoff of 450 eV, real-space projectors, Gaussian smearing of 0.15 eV, a shifted 3×3 mesh, and the Coulomb kernel cut off across the vacuum. The PAW files are Ru, O, C and H. Each energy is the difference of two self-consistent total energies, with and without the hole (ΔSCF). The hole is spherical and has no spin, and the rest of the core is frozen. The runs have no spin. The electron goes to the Fermi level. Our own classical correction, for a charge and its mirror image with the calculated dipole, takes out the repulsion of the hole's periodic images. Charges are Bader's, from critic2, and count the hole's own. They're only a rough guide to a shift, since a hole makes its atom's basin swell, and the border between two atoms of one element moves easily. So a species' gain of Bader electrons overstates what the hole draws from the slab, most of all where its atom is bonded to the surface. A bond here is a distance within about 0.4 Å of the sum of two covalent radii.", "scale": "The calculation gives only differences, so each functional is made to match one measured line of each element, which no shift depends on: O 1s at 539.9 eV in H2O gas (as given by Ozaki et al., 2016); C 1s at 290.84 eV in CH4 gas (as given by Wang and Chong, 2025); Ru 3d5/2 at 280 eV from the Fermi level in ruthenium (as given by the X-Ray Data Booklet).", "known_errors": "Our lab check was on faces of metals, clean and with atoms or small molecules. r²SCAN missed 19 measured shifts of the substrate's own top atoms by 0.07 eV on average, or 20% of their mean size (RPBE by 0.06 eV and PBEsol by 0.06 eV), and by 0.1 at most, and had the right sign in 15 of the 15 of 0.2 eV or more. It missed 34 binding energies by 0.20 eV on average, or 0.05% (RPBE by 0.26 eV and PBEsol by 0.27 eV), and by 0.7 at most. In a change of those from one species or surface to another it missed by 0.29 eV, or 23% of the changes' mean size. That met our own marks. On the molecules by which we chose the PAW files, r²SCAN's shifts differed on average from those of all-electron PySCF, whose whole core relaxes, by 0.03 eV for O (2%; 8 molecules; 0.05 eV in the final-state part alone), 0.05 eV for C (1%; 10 molecules; 0.03 eV in the final-state part alone) and 0.34 eV for Ru (5%; 3 molecules; 0.07 eV in the final-state part alone). In tests on Al, Cu or Ru, a line moved by 0.02 eV on average and 0.07 at most with the holes twice as far apart, at the same coverage (6 holes, in PBEsol); by 0.01 eV on average and 0.02 at most with a finer k-mesh (6 holes, in PBEsol); by 0.04 eV on average and 0.14 at most with a cutoff of 600 eV and exact projectors (6 holes, in r²SCAN). At the top of a tall species the holes' distance moved one by 0.11 eV. No thicker slab of a metal was tested. No shift of a surface species from a free molecule was checked against measurements, and such a one also has the error of the face's vacuum level. The lines are for this coverage, and include the field of the species in the other cells. In three PBEsol tests outside metals, a quarter of the coverage moved a line by 0.14 to 0.37 eV, or 14 to 27% of the species' change to the vacuum level. A line also depends on its structure: bonds 0.02 Å shorter moved one molecule's Hf 4f by 0.22 eV.", "substrate": {"about": "Its own lines are of a hole in a supercell of 96 atoms of the bulk crystal, at the slab's calculated lattice. The scales' crystals have lattices of their own, so even a pure metal's line can differ a little from the one that sets its scale.", "binding_energy_eV": {"Ru 3d5/2": {"r²SCAN": 279.99, "RPBE": 280.0, "PBEsol": 279.99}}, "clean_face's_work_function_eV": {"r²SCAN": 5.05, "RPBE": 4.87, "PBEsol": 5.17}, "work_function_with_the_species_in_r²SCAN_eV": 4.41}, "lines": [{"line": "O 1s", "atom": "O1", "which_is": "O in HCOOH, bonded to C, and to Ru of the surface", "atoms_like_it_with_itself": 1, "bond_lengths_ang": {"C": [1.23], "surface Ru": [2.16]}, "height_over_the_clean_face's_outermost_heavy_atom_ang": 2.2, "binding_energy_eV": {"r²SCAN": 532.37, "RPBE": 532.25, "PBEsol": 532.34}, "shifts": [{"from": "free HCOOH's O bonded to C", "eV": {"r²SCAN": -1.46, "RPBE": -1.68, "PBEsol": -1.44}, "initial-state_part_in_r²SCAN_eV": 1.99, "final-state_part_in_r²SCAN_eV": -3.45}], "in_r²SCAN": {"bader_charge_without_and_with_the_hole_e": [-1.19, -0.74], "species'_gain_of_bader_electrons_with_the_hole": 0.63, "correction_for_the_hole's_images_already_included_eV": -0.01}}, {"line": "C 1s", "atom": "C2", "which_is": "C in HCOOH, bonded to H and 2 O", "atoms_like_it_with_itself": 1, "bond_lengths_ang": {"H": [1.09], "O": [1.23, 1.3]}, "height_over_the_clean_face's_outermost_heavy_atom_ang": 3.1, "binding_energy_eV": {"r²SCAN": 287.43, "RPBE": 287.21, "PBEsol": 287.28}, "shifts": [{"from": "free HCOOH's C bonded to H and 2 O", "eV": {"r²SCAN": -3.25, "RPBE": -3.35, "PBEsol": -3.13}, "initial-state_part_in_r²SCAN_eV": 1.39, "final-state_part_in_r²SCAN_eV": -4.64}], "in_r²SCAN": {"bader_charge_without_and_with_the_hole_e": [1.61, 0.38], "species'_gain_of_bader_electrons_with_the_hole": 0.94, "correction_for_the_hole's_images_already_included_eV": 0.0}}, {"line": "O 1s", "atom": "O3", "which_is": "O in HCOOH, bonded to H and C", "atoms_like_it_with_itself": 1, "bond_lengths_ang": {"H": [1.01], "C": [1.3]}, "height_over_the_clean_face's_outermost_heavy_atom_ang": 3.0, "binding_energy_eV": {"r²SCAN": 533.26, "RPBE": 533.16, "PBEsol": 533.14}, "shifts": [{"from": "free HCOOH's O bonded to H and C", "eV": {"r²SCAN": -2.45, "RPBE": -2.62, "PBEsol": -2.45}, "initial-state_part_in_r²SCAN_eV": 1.05, "final-state_part_in_r²SCAN_eV": -3.5}], "in_r²SCAN": {"bader_charge_without_and_with_the_hole_e": [-1.21, -0.79], "species'_gain_of_bader_electrons_with_the_hole": 0.69, "correction_for_the_hole's_images_already_included_eV": -0.02}}, {"line": "Ru 3d5/2", "atom": "Ru4", "which_is": "surface Ru bonded to 9 Ru, and to O of the species", "atoms_like_it_with_itself": 1, "bond_lengths_ang": {"Ru": "2.61 to 2.73", "species O": [2.16]}, "height_over_the_clean_face's_outermost_heavy_atom_ang": 0.1, "binding_energy_eV": {"r²SCAN": 279.85, "RPBE": 279.85, "PBEsol": 279.88}, "shifts": [{"from": "the substrate's own line", "eV": {"r²SCAN": -0.14, "RPBE": -0.15, "PBEsol": -0.11}, "initial-state_part_in_r²SCAN_eV": -0.1, "final-state_part_in_r²SCAN_eV": -0.04}], "in_r²SCAN": {"bader_charge_without_and_with_the_hole_e": [0.13, -0.15], "correction_for_the_hole's_images_already_included_eV": 0.0}}], "agreement_of_the_functionals": {"shifts_whose_sign_they_agree_on": 4, "shifts_whose_sign_they_disagree_on": 0, "their_mean_span": "0.17 eV, or 9% of the shifts' mean size"}, "clean_face's_top_atoms'_binding_energies_in_r²SCAN_eV": ["Ru bonded to 9 Ru, 0.0 Å deep: 279.65", "Ru bonded to 12 Ru, 2.0 Å deep: 280.16"], "structure": {"about": "In Å, with z along the outward normal. The atoms with lines are numbered, and the rest of the species and the slab's nearest atoms follow.", "cell_ang": [[10.788, 0.0, 0.0], [-5.394, 9.343, 0.0], [0.0, 0.0, 21.0]], "atoms": ["O1 0.00 0.00 0.00", "C2 0.69 0.40 0.94", "O3 1.81 1.05 0.86", "Ru4 0.27 0.15 -2.14", "H 2.06 1.19 -0.11", "H 0.37 0.22 1.97", "Ru 1.63 2.51 -2.20", "Ru 3.00 0.15 -2.20", "Ru 1.62 0.93 -4.24", "Ru 0.27 -1.41 -4.25", "Ru -1.07 0.93 -4.25", "Ru -1.09 2.51 -2.20", "Ru 1.63 -2.21 -2.20", "Ru -1.09 -2.21 -2.21", "Ru -2.45 0.15 -2.21", "Ru 4.31 2.48 -2.20"]}, "run_times": ["the ground state of a slab in VASP, in PBEsol and then RPBE and then r²SCAN (69 atoms): 1,050 s on 16 vCPUs (AMD EPYC).", "a core hole of a slab in VASP, in PBEsol and then RPBE and then r²SCAN, 4 runs (69 atoms): 1,306 to 2,227 s each on 16 vCPUs (AMD EPYC, Intel Xeon)."]}